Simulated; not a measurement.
{"material": "Sc₃RuC₄ on AlGaAs₂(110)", "family": "metallic compounds on III–V and II–VI semiconductors", "design": {"semiconductor": "AlGaAs2", "face": "(110)", "contact": "Sc3RuC4"}, "name": "Sc₃RuC₄ on AlGaAs₂(110)", "semiconductor": "AlGaAs2", "semiconductor_face": "(110)", "contact": "Sc3RuC4", "contact_structure": "relaxed from COD 4302610", "contact_space_group": "Immm", "spin": "none, so any magnetic order is left out", "terminating_element": null, "segregated_element": null, "method": "Periodic cells of alternating semiconductor and contact, each with two interfaces and its own orientation of the contact, which takes the strain. The learned potential PET-MAD chose each cell's endings and arrangement. Our DFT code then relaxed all but the semiconductor's middle in r²SCAN (PAW, 480 eV). A barrier joins r²SCAN's Fermi level to the bulk's HSE06 band edges through the electrostatic potential in that middle, with spin–orbit coupling in the valence edge. It and the interface energy are means of the cell's two interfaces. The interface energy is against the bulk semiconductor and the strained contact, whose strain energy is the learned potential's, at the chemical potentials given, which are in the middle of any range that is left free, and against the pure element for any added atoms. That with no reservoir has each cell at the potentials that favour it least, of those that the two crystals allow with the difference between the two mixed elements held as given. A relaxation has settled once its forces are under 0.12 eV/Å and the next step promises under 0.03 eV, or once they are under 0.35 eV/Å and two steps have gained under 0.03 eV.", "check_against_measurements": {"summary": "This method failed its comparison with measurements on such contacts. Against 47 published barriers of cleanly laid contacts on III–V crystals, nearly all pure metals and two on an antimony-covered face, it was 0.30 eV off (root mean square), and 0.19 eV too low on average. The difference between two contacts on one crystal was 0.22 eV off, which is worse than the 0.17 eV of predicting none, though the difference between two semiconductors under one metal did beat that. These compounds, the ordered alloys and interface energies are unchecked. So these values are this method's, and aren't known to be a real contact's.", "properties": {}}, "notes": ["arsenic's chemical potential is against its layers as r²SCAN relaxed them, which lie much further apart than in grey arsenic", "every interface is clean and at 0 K; the search lets the outer 3 to 4 Å of each crystal mix, which for a reactive metal can take up most or all of the contact, as that may be only 11 Å thick", "the search is short and can miss the lowest arrangement, and the barriers have no image lowering or band bending", "the k-mesh is shifted to leave out the zone's centre, so states at a band's very edge aren't sampled; a negative barrier means that the Fermi level lies in the band, and its size is rough", "VASP supplied the band edges' small steps from the k-mesh to the true extrema, and the spin–orbit shift", "the two mixed elements' chemical potentials differ as the energies of formation of AlAs and GaAs do, or as nearly as the contact allows", "AlGaAs₂ is an ordered crystal, which stands for the alloy with equal parts", "a parent compound's calculated gap is 0.2 to 0.4 eV too narrow, so this crystal's is probably narrower than the real alloy's"], "caution": "Some of these results are doubtful; see the notes after them.", "electron_barrier_eV": 0.5, "hole_barrier_eV": 1.24, "hse06_band_gap_eV": 1.74, "interface_energy_J_per_m2": -0.21, "interface_energy_with_no_reservoir_J_per_m2": 1.39, "values_are": "means over the cells", "cells_without_a_result": 0, "barrier_standard_error_eV": 0.34, "barrier_standard_error_is": "from the difference between a cell's two interfaces", "chemical_potentials_against_the_elements_eV": {"Al": -0.79, "Ga": -0.45, "As": -0.45, "Sc": -0.59, "Ru": -1.76, "C": -0.44}, "cells": [{"contact_face": "(001)", "contact_strains_percent": [3.0, -1.1], "area_angstrom2": 45.5, "formula": "C24Al14As30Ga14Ru6Sc25", "electron_barrier_eV": 0.5, "hole_barrier_eV": 1.24, "interface_energy_J_per_m2": -0.21, "rough_electron_barriers_at_the_semiconductors_upper_and_lower_faces_from_the_field_in_its_middle_eV": [0.15, 0.84], "k_mesh": [6, 4, 1], "largest_force_eV_per_angstrom": 0.107, "relaxation_settled": true, "thickest_mixed_layer_angstrom": 2.0, "contact_atoms": 55, "contact_atoms_over_3.6_angstrom_from_the_semiconductors": 42, "structure_from_the_learned_potential": {"lattice_angstrom": [[0.0, 5.667, 0.0], [-8.029, 0.0, 0.0], [-1.251, -1.832, 44.429]], "species": ["C", "C", "C", "C", "C", "C", "Sc", "Sc", "Sc", "Sc", "Sc", "Sc", "As", "As", "Ga", "As", "Al", "Al", "As", "As", "As", "Ga", "Ga", "Al", "Al", "As", "As", "Ga", "As", "Ga", "As", "Al", "Al", "As", "As", "Ga", "As", "Ga", "As", "Al", "Al", "As", "As", "Ga", "As", "Ga", "As", "Al", "Al", "As", "As", "Ga", "As", "Ga", "As", "As", "As", "Al", "Al", "Ga", "Ga", "As", "As", "As", "As", "Al", "Al", "Sc", "As", "Ga", "As", "Sc", "Sc", "Sc", "Sc", "Sc", "Sc", "C", "C", "C", "C", "C", "C", "Ru", "Ru", "Ru", "Sc", "Sc", "Sc", "C", "C", "C", "C", "C", "C", "Sc", "Sc", "Sc", "Sc", "Sc", "Sc", "C", "C", "C", "C", "C", "C", "Ru", "Ru", "Ru", "Sc", "Sc", "Sc"], "cartesian_positions_angstrom": [[-4.52, 2.714, -17.401], [-3.705, 1.529, -17.372], [-1.821, 4.582, -17.292], [-1.035, 3.399, -17.29], [-6.386, 5.282, -17.301], [-7.241, 0.748, -17.295], [-6.79, 3.013, -16.842], [-4.117, 4.958, -16.792], [-1.457, 1.153, -16.757], [-4.107, 2.242, -15.197], [-1.34, 3.969, -15.019], [-6.824, 5.792, -15.007], [-6.601, 2.74, -14.339], [-1.801, 1.221, -14.08], [-3.941, 5.246, -14.095], [-0.003, 4.459, -12.175], [-1.825, 2.739, -12.013], [-6.09, 3.003, -11.958], [-3.899, 4.131, -11.94], [-6.042, 1.388, -10.107], [-1.992, 1.425, -9.981], [-0.044, 5.644, -10.04], [-3.997, 5.678, -10.023], [-6.018, 2.798, -8.06], [-2.005, 2.862, -7.999], [-8.011, 4.231, -8.034], [-4.026, 4.244, -8.027], [-4.015, 0.0, -6.022], [-6.022, 1.422, -6.022], [0.0, 0.0, -6.022], [-2.007, 1.422, -6.022], [-6.022, 2.833, -4.015], [-2.007, 2.833, -4.015], [-4.015, 4.245, -4.015], [0.0, 4.245, -4.015], [-4.015, 0.0, -2.007], [-6.022, 1.422, -2.007], [0.0, 0.0, -2.007], [-2.007, 1.422, -2.007], [-6.022, 2.833, 0.0], [-2.007, 2.833, 0.0], [-4.015, 4.245, 0.0], [0.0, 4.245, 0.0], [-4.015, 0.0, 2.007], [-6.022, 1.422, 2.007], [0.0, 0.0, 2.007], [-2.007, 1.422, 2.007], [-6.022, 2.833, 4.015], [-2.007, 2.833, 4.015], [-4.015, 4.245, 4.015], [0.0, 4.245, 4.015], [-4.015, 0.0, 6.022], [-6.022, 1.422, 6.022], [0.0, 0.0, 6.022], [-2.007, 1.422, 6.022], [-4.025, 4.174, 7.942], [-8.016, 4.236, 8.055], [-1.996, 2.818, 8.039], [-6.027, 2.783, 8.072], [-4.034, 5.533, 9.89], [-8.009, 5.76, 9.974], [-2.056, 1.385, 10.074], [-5.984, 1.455, 10.19], [-3.943, 4.219, 11.99], [-0.088, 4.394, 11.985], [-1.919, 2.875, 12.054], [-6.176, 3.093, 12.406], [-4.336, 1.106, 12.53], [-2.522, 2.052, 14.371], [-7.815, 4.302, 14.441], [-5.587, 5.756, 14.604], [-5.304, 2.966, 15.383], [-2.745, 5.01, 15.364], [-8.003, 1.316, 15.469], [-2.68, 2.161, 17.081], [-8.045, 4.074, 17.103], [-5.372, 5.891, 17.174], [-2.296, 4.392, 17.603], [-3.079, 5.583, 17.61], [-5.785, 3.634, 17.638], [-4.934, 2.492, 17.65], [-7.626, 0.653, 17.663], [-0.441, 1.812, 17.665], [-1.35, 3.095, 19.302], [-6.72, 4.968, 19.324], [-4.008, 1.216, 19.31], [-1.358, 0.262, 19.283], [-6.704, 2.147, 19.298], [-4.018, 4.034, 19.287], [-0.429, 1.789, 20.884], [-5.774, 3.682, 20.884], [-3.1, 5.57, 20.882], [-2.273, 4.395, 20.88], [-7.631, 0.613, 20.887], [-4.943, 2.508, 20.883], [-2.687, 2.145, 21.634], [-8.046, 4.031, 21.636], [-5.363, 0.256, 21.63], [-8.043, 1.199, 23.113], [-5.362, 3.091, 23.108], [-2.688, 4.978, 23.108], [-0.429, 4.623, 23.861], [-5.772, 0.848, 23.852], [-3.093, 2.739, 23.862], [-2.267, 1.562, 23.863], [-7.628, 3.449, 23.862], [-4.944, 5.341, 23.859], [-1.371, 0.241, 25.439], [-6.685, 2.16, 25.42], [-4.019, 4.053, 25.439], [-1.35, 3.089, 25.471], [-6.709, 4.978, 25.453], [-4.014, 1.217, 25.464]]}, "structure_relaxed_in_r2scan": {"lattice_angstrom": [[0.0, 5.667, 0.0], [-8.029, 0.0, 0.0], [-1.271, -1.84, 44.36]], "species": ["C", "C", "C", "C", "C", "C", "Sc", "Sc", "Sc", "Sc", "Sc", "Sc", "As", "As", "Ga", "As", "Al", "Al", "As", "As", "As", "Ga", "Ga", "Al", "Al", "As", "As", "Ga", "As", "Ga", "As", "Al", "Al", "As", "As", "Ga", "As", "Ga", "As", "Al", "Al", "As", "As", "Ga", "As", "Ga", "As", "Al", "Al", "As", "As", "Ga", "As", "Ga", "As", "As", "As", "Al", "Al", "Ga", "Ga", "As", "As", "As", "As", "Al", "Al", "Sc", "As", "Ga", "As", "Sc", "Sc", "Sc", "Sc", "Sc", "Sc", "C", "C", "C", "C", "C", "C", "Ru", "Ru", "Ru", "Sc", "Sc", "Sc", "C", "C", "C", "C", "C", "C", "Sc", "Sc", "Sc", "Sc", "Sc", "Sc", "C", "C", "C", "C", "C", "C", "Ru", "Ru", "Ru", "Sc", "Sc", "Sc"], "cartesian_positions_angstrom": [[-4.511, 2.698, -17.386], [-3.674, 1.524, -17.355], [-1.812, 4.579, -17.294], [-0.991, 3.403, -17.306], [-6.351, 5.291, -17.309], [-7.228, 0.754, -17.297], [-6.756, 3.027, -16.841], [-4.091, 4.94, -16.802], [-1.436, 1.155, -16.759], [-4.129, 2.218, -15.196], [-1.323, 3.953, -15.096], [-6.786, 5.8, -15.072], [-6.608, 2.747, -14.333], [-1.802, 1.229, -14.077], [-3.886, 5.189, -14.129], [-0.046, 4.452, -12.159], [-1.863, 2.751, -12.009], [-6.112, 3.026, -11.953], [-3.929, 4.151, -11.935], [-6.056, 1.392, -10.1], [-2.012, 1.436, -9.97], [-0.066, 5.656, -10.042], [-4.005, 5.681, -10.024], [-6.026, 2.805, -8.066], [-2.015, 2.871, -8.006], [-8.019, 4.242, -8.026], [-4.036, 4.255, -8.015], [-4.015, 0.0, -6.022], [-6.022, 1.422, -6.022], [0.0, 0.0, -6.022], [-2.007, 1.422, -6.022], [-6.022, 2.833, -4.015], [-2.007, 2.833, -4.015], [-4.015, 4.245, -4.015], [0.0, 4.245, -4.015], [-4.015, 0.0, -2.007], [-6.022, 1.422, -2.007], [0.0, 0.0, -2.007], [-2.007, 1.422, -2.007], [-6.022, 2.833, 0.0], [-2.007, 2.833, 0.0], [-4.015, 4.245, 0.0], [0.0, 4.245, 0.0], [-4.015, 0.0, 2.007], [-6.022, 1.422, 2.007], [0.0, 0.0, 2.007], [-2.007, 1.422, 2.007], [-6.022, 2.833, 4.015], [-2.007, 2.833, 4.015], [-4.015, 4.245, 4.015], [0.0, 4.245, 4.015], [-4.015, 0.0, 6.022], [-6.022, 1.422, 6.022], [0.0, 0.0, 6.022], [-2.007, 1.422, 6.022], [-4.019, 4.184, 7.931], [-8.013, 4.256, 8.054], [-1.986, 2.828, 8.057], [-6.03, 2.792, 8.085], [-4.02, 5.571, 9.87], [-7.998, 5.764, 10.009], [-2.039, 1.413, 10.079], [-5.969, 1.47, 10.181], [-3.979, 4.228, 11.914], [-0.086, 4.383, 12.009], [-1.958, 2.924, 12.062], [-6.162, 3.097, 12.437], [-4.339, 1.089, 12.578], [-2.524, 2.086, 14.382], [-7.806, 4.282, 14.5], [-5.6, 5.753, 14.618], [-5.295, 2.954, 15.436], [-2.717, 4.982, 15.442], [-8.023, 1.297, 15.515], [-2.672, 2.149, 17.116], [-8.033, 4.054, 17.142], [-5.378, 5.888, 17.184], [-2.291, 4.394, 17.642], [-3.108, 5.569, 17.655], [-5.77, 3.633, 17.653], [-4.925, 2.482, 17.678], [-7.63, 0.638, 17.688], [-0.446, 1.801, 17.696], [-1.36, 3.095, 19.29], [-6.707, 4.977, 19.309], [-4.018, 1.202, 19.296], [-1.354, 0.261, 19.28], [-6.705, 2.145, 19.283], [-4.025, 4.03, 19.281], [-0.427, 1.803, 20.868], [-5.782, 3.681, 20.866], [-3.095, 5.58, 20.872], [-2.281, 4.381, 20.868], [-7.636, 0.608, 20.871], [-4.949, 2.493, 20.868], [-2.689, 2.148, 21.619], [-8.044, 4.037, 21.619], [-5.361, 0.258, 21.617], [-8.045, 1.204, 23.088], [-5.363, 3.094, 23.085], [-2.687, 4.979, 23.088], [-0.43, 4.633, 23.838], [-5.77, 0.855, 23.83], [-3.099, 2.744, 23.842], [-2.28, 1.546, 23.838], [-7.627, 3.448, 23.837], [-4.956, 5.325, 23.836], [-1.362, 0.251, 25.413], [-6.702, 2.152, 25.387], [-4.016, 4.038, 25.411], [-1.352, 3.088, 25.425], [-6.705, 4.98, 25.419], [-4.019, 1.206, 25.418]]}}], "notes_on_the_results": {"notes": ["in cell 1 the two interfaces together are rich in the semiconductor's anions, as the search could choose among a face's endings and add atoms; a real contact with fewer to draw on could have another barrier", "at electron barriers under 0.18 eV the Fermi level is inside r²SCAN's own conduction band, whose electrons may hold the barrier up", "in its cell the two crystals have mixed, so the interface isn't abrupt: the barrier there is that of the mixed layer found, and not of the contact's own crystal and face, and the interface energy includes the heat of that reaction, as far as this thin cell and short search let it go", "the search could add or remove atoms at the chemical potentials given, as if from a reservoir, and the interface energy includes what that gained; had the two crystals been their only source, with pure elements left over or the alloy's proportions shifted, the same cells would give 1.39 J/m², or less if those elements reacted in turn"]}, "run_times": ["structure search with the learned potential PET-MAD (113 atoms): 530 s on 16 vCPUs (Intel Xeon).", "r²SCAN relaxation in our DFT code (113 atoms): 122 s on 16 vCPUs (Intel Xeon).", "r²SCAN single point in our DFT code (113 atoms): 518 s on 16 vCPUs (AMD EPYC)."]}